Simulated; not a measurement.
{"guest": "Zr", "face": "NiAl(110)", "about": "Zr in place of Al, from the face inwards. That bears on whether it gathers at the face of a growing film of NiAl, or is buried in it. The face was cut from the crystal with a = 2.88 Å, with Al and Ni outermost.", "method": "Plane-wave PAW DFT in VASP 6.6.1, with its usual datasets at 450 eV. rev-vdW-DF2 made the structures, from the proposals of the learned potential PET-MAD. RPBE, BEEF-vdW and r²SCAN+rVV10 are single points on those, with all lengths scaled to each one's own lattice. The face is an ideal one, in a small cell with no other defect, and energies are electronic unless they say otherwise. The slab is Al36Ni36, 10.3 Å thick with its lowest 24 atoms held, in a cell of 0.70 nm² by 23.7 Å. Its k-mesh is 3×3 for structures and 4×4 shifted for energies, which are extrapolated from a Gaussian smearing of 0.2 eV, and have a dipole correction. The slab's runs have no spin, and each state was tested for a magnet from one start in rev-vdW-DF2. Against rev-vdW-DF2's, lengths are +1.3% in RPBE, +0.7% in BEEF-vdW, -0.7% in r²SCAN+rVV10. The guest is counted from solid Zr, and the atom that it replaces from solid Al, which needn't be in equilibrium with this compound.", "search": "One Al atom was replaced in each of 3 of its planes. At each site, PET-MAD relaxed 32 starts up to 1.5 Å off the site, and DFT the lowest one or two that stayed within 2.4 Å of it and left the other atoms on theirs. Any structure in which whole planes of the film had slid was set aside, even if lower, since these values are for the unfaulted film. The guest may be lower between the atoms, on top of the face, or where a neighbour has filled the site, none of which is sought here, and nor is any barrier.", "known_errors": ["Our check against measurements, mostly quoted ones, had only lone atoms in pure metals, with no halogen and only two on a lattice site. It added the interstitials' zero-point energies. For the deepest H's energy against the enthalpy of solution in the bulk, in 14 cases (H), rev-vdW-DF2 was off by a mean 0.11 eV (24% of their mean size), and by 21% in the changes between them, which met our mark. The first figure is 42% in RPBE, 52% in BEEF-vdW and 23% in r²SCAN+rVV10. For the face's state against the deepest, beside the enthalpy of segregation, in 15 cases (C, S, Si and H), rev-vdW-DF2 was off by a mean 0.29 eV (23% of their mean size), and by 56% in the changes between them, which missed our mark. The first figure is 25% in RPBE, 25% in BEEF-vdW and 30% in r²SCAN+rVV10. Those on a lattice site were off by 0.70 eV (50%) and 0.75 eV (79%), against measurements that we had marked beforehand as weak.", "In random samples, the differences between a case's states and tops moved by a mean 0.01 eV (1% of their mean size) and at most 0.10 eV, in 174 cases, with two more k-points each way in rev-vdW-DF2. Lone atoms' formation energies then moved by a mean 0.01 eV (1% of their mean size) and at most 0.14 eV, in 171 cases. The Bader charges' grid wasn't tested.", "Our DFT code, a second code with its own datasets, differed on the energies between states and tops by a mean 0.02 eV (1% of their mean size) and at most 0.14 eV, in 122 cases, and in r²SCAN+rVV10 by a mean 0.02 eV (1% of their mean size) and at most 0.15 eV, in 122 cases. It didn't repeat the formation energies.", "On lattice sites, a larger slab moved those differences in rev-vdW-DF2 by a mean 0.11 eV (13% of their mean size) and at most 0.53 eV, in 18 cases, and the formation energies by a mean 0.09 eV (5% of their mean size) and at most 0.59 eV, in 20 cases.", "Between the atoms, a larger slab moved those differences in rev-vdW-DF2 by a mean 0.08 eV (4% of their mean size) and at most 0.37 eV, in 9 cases, and the formation energies by a mean 0.05 eV (4% of their mean size) and at most 0.20 eV, in 9 cases.", "With three times the starts, on the same potential, 1 of 119 states and 1 of 15 tops were new or over 0.05 eV lower."], "sites": [{"site_under_the_outermost_atoms_Å": 0.0, "the_guest_lies": "in the site", "formation_energy_eV": {"rev-vdW-DF2": 0.25, "RPBE": 0.21, "BEEF-vdW": 0.28, "r²SCAN+rVV10": 0.21, "range": "0.07 eV, 29% of their mean size", "signs": "agree"}, "energy_over_that_at_4.2_Å_eV": {"rev-vdW-DF2": -0.75, "RPBE": -0.78, "BEEF-vdW": -0.79, "r²SCAN+rVV10": -1.04, "range": "0.29 eV, 35% of their mean size", "signs": "agree"}, "in_rev-vdW-DF2": {"move_off_the_site_Å": 0.25, "height_over_the_clean_face's_outermost_atoms_Å": 0.25, "nearest_neighbours_Å": {"Ni": [2.6, 2.6, 2.62, 2.62, 2.71, 2.71], "Al": [2.95, 2.95, 3.09, 3.1]}, "bader_charge_e": 1.31, "largest_move_of_a_film_atom_Å": 0.11, "it_and_its_neighbours_Å": "Zr 0.00 0.00 0.25; Ni 1.42 2.13 -0.20; Ni -1.43 -2.13 -0.20; Ni 2.47 -0.76 -0.20; Ni -2.47 0.76 -0.19; Ni -0.47 1.33 -2.06; Ni 0.47 -1.34 -2.06; Al -0.98 2.77 0.00; Al 0.97 -2.77 0.00; Al 1.92 0.68 -2.09; Al -1.92 -0.68 -2.09"}}, {"site_under_the_outermost_atoms_Å": 2.1, "the_guest_lies": "in the site", "formation_energy_eV": {"rev-vdW-DF2": 0.73, "RPBE": 0.72, "BEEF-vdW": 0.79, "r²SCAN+rVV10": 0.98, "range": "0.26 eV, 32% of their mean size", "signs": "agree"}, "energy_over_that_at_4.2_Å_eV": {"rev-vdW-DF2": -0.27, "RPBE": -0.27, "BEEF-vdW": -0.27, "r²SCAN+rVV10": -0.27, "range": "0.00 eV, 0% of their mean size", "signs": "agree"}, "in_rev-vdW-DF2": {"move_off_the_site_Å": 0.13, "height_over_the_clean_face's_outermost_atoms_Å": -1.99, "nearest_neighbours_Å": {"Ni": [2.5, 2.5, 2.57, 2.57, 2.58, 2.58, 2.63, 2.64], "Al": [2.93, 2.93, 2.95, 2.95, 2.98, 2.98]}, "bader_charge_e": 1.31, "largest_move_of_a_film_atom_Å": 0.21, "it_and_its_neighbours_Å": "Zr 0.00 0.00 -1.99; Ni 0.52 -1.43 -0.01; Ni -0.52 1.43 -0.01; Ni 1.45 2.11 -2.12; Ni -1.45 -2.11 -2.12; Ni -2.47 0.73 -2.12; Ni 2.47 -0.73 -2.12; Ni -0.49 1.40 -4.17; Ni 0.49 -1.40 -4.17; Al -0.98 2.76 -2.07; Al 0.98 -2.76 -2.07; Al -1.96 -0.70 0.10; Al 1.96 0.70 0.10; Al 1.93 0.68 -4.16; Al -1.93 -0.68 -4.16"}}, {"site_under_the_outermost_atoms_Å": 4.2, "the_guest_lies": "in the site", "formation_energy_eV": {"rev-vdW-DF2": 1.0, "RPBE": 0.99, "BEEF-vdW": 1.06, "r²SCAN+rVV10": 1.25, "range": "0.26 eV, 24% of their mean size", "signs": "agree"}, "in_rev-vdW-DF2": {"move_off_the_site_Å": 0.08, "height_over_the_clean_face's_outermost_atoms_Å": -4.08, "nearest_neighbours_Å": {"Ni": [2.56, 2.56, 2.57, 2.57, 2.57, 2.57, 2.6, 2.6], "Al": [2.92, 2.92, 2.93, 2.93, 2.95, 2.95]}, "bader_charge_e": 1.31, "largest_move_of_a_film_atom_Å": 0.16, "it_and_its_neighbours_Å": "Zr 0.00 0.00 -4.08; Ni 1.47 2.10 -4.11; Ni -1.48 -2.10 -4.11; Ni 0.50 -1.41 -2.00; Ni -0.50 1.41 -2.00; Ni 2.48 -0.70 -4.11; Ni -2.48 0.70 -4.11; Ni 0.48 -1.38 -6.23; Ni -0.48 1.38 -6.23; Al 1.95 0.69 -2.02; Al -1.95 -0.69 -2.02; Al 0.98 -2.76 -4.13; Al -0.98 2.76 -4.13; Al 1.94 0.69 -6.20; Al -1.94 -0.69 -6.20"}}], "run_times": ["rev-vdW-DF2 single points on a crystal at several volumes in VASP, 3 runs (1 to 2 atoms): 289 to 381 s each on 16 vCPUs (AMD EPYC, Intel Xeon).", "RPBE single points on a crystal at several volumes in VASP, 3 runs (1 to 2 atoms): 19 to 52 s each on 16 vCPUs (AMD EPYC, Intel Xeon).", "BEEF-vdW single points on a crystal at several volumes in VASP, 3 runs (1 to 2 atoms): 347 to 385 s each on 16 vCPUs (AMD EPYC, Intel Xeon).", "r²SCAN+rVV10 single points on a crystal at several volumes in VASP, 3 runs (1 to 2 atoms): 86 to 272 s each on 16 vCPUs (AMD EPYC).", "a search with the learned potential PET-MAD, 4 runs (72 atoms): 53 to 81 s each on 16 vCPUs (AMD EPYC, Intel Xeon).", "rev-vdW-DF2 relaxation of a slab in VASP, with the learned potential PET-MAD choosing the steps, 5 runs (72 atoms): 704 to 1,147 s each on 16 vCPUs (AMD EPYC, Intel Xeon).", "rev-vdW-DF2 single point on a slab in VASP, with Bader's charges by critic2, 4 runs (72 atoms): 453 to 857 s each on 16 vCPUs (AMD EPYC, Intel Xeon).", "RPBE, BEEF-vdW and r²SCAN+rVV10 single points on a slab in VASP, 4 runs (72 atoms): 2,386 to 3,805 s each on 16 vCPUs (AMD EPYC).", "rev-vdW-DF2 test for spin in VASP, 4 runs (72 atoms): 1,165 to 2,673 s each on 16 vCPUs (AMD EPYC, Intel Xeon)."]}